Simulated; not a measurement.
{"material": "amorphous Si₂₂Ge₂₀Te₅₈", "nominal_atomic_percent": {"Ge": 20.0, "Si": 22.0, "Te": 58.0}, "how_its_cells_were_made": "A learned potential (a NEP) cooled 6 melts of about 100 atoms (starting temperature 1200 K) at 0.7 K/ps, under 0.3 GPa, and another, PET-MAD, annealed them. VASP, in r²SCAN+rVV10 without spin, then relaxed each glass's atoms and volume at 0 K. The melts were cooled under a load, which was chosen to bring six trial glasses near their measured densities. So fast a quench leaves more disorder than a real glass has, and the composition may really crystallise or unmix.", "cell": "Number 3 of 6. One cell's values scatter about the glass's.", "atoms_in_the_cell": {"Ge": 20, "Si": 22, "Te": 58}, "structure": {"method": "A learned potential's quench, last relaxed in r²SCAN+rVV10 by our DFT code.", "cubic_cell_side_angstrom": 14.986, "positions_angstrom": {"Ge": [[10.2, 0.56, 14.74], [12.65, 1.4, 12.0], [6.81, 2.11, 6.55], [10.67, 13.44, 10.74], [14.89, 2.27, 12.32], [4.81, 9.34, 4.8], [10.17, 4.04, 5.39], [5.88, 5.14, 7.44], [14.83, 14.56, 6.69], [6.53, 4.14, 13.24], [7.01, 14.5, 6.55], [7.51, 6.11, 10.12], [8.58, 9.27, 7.28], [8.44, 14.33, 10.0], [13.9, 12.45, 3.36], [13.15, 8.29, 0.89], [13.11, 14.21, 13.17], [1.06, 7.92, 7.41], [2.18, 5.09, 1.83], [14.45, 2.7, 4.5]], "Si": [[1.92, 13.31, 6.7], [13.24, 8.24, 9.72], [4.38, 7.1, 14.35], [3.19, 1.79, 6.48], [4.72, 10.75, 13.22], [0.07, 6.04, 2.51], [10.74, 5.71, 2.04], [0.35, 13.89, 10.21], [10.45, 10.99, 10.37], [5.89, 13.58, 12.25], [12.8, 4.7, 10.44], [10.36, 6.22, 4.3], [2.54, 5.43, 5.27], [12.43, 7.99, 11.94], [5.24, 7.48, 12.21], [8.03, 11.86, 4.31], [9.09, 8.81, 2.64], [10.98, 9.75, 3.67], [6.63, 0.76, 12.9], [3.5, 3.38, 4.82], [2.01, 11.32, 5.51], [13.95, 14.9, 0.37]], "Te": [[0.51, 8.44, 2.16], [0.52, 1.87, 14.84], [0.1, 4.74, 11.53], [12.88, 6.12, 8.34], [14.54, 12.36, 12.06], [12.01, 10.11, 8.55], [8.15, 10.63, 9.54], [8.61, 3.94, 7.56], [2.31, 5.6, 14.28], [4.65, 2.16, 13.49], [12.16, 7.9, 4.95], [8.05, 7.23, 4.3], [4.0, 9.43, 0.28], [2.68, 2.59, 2.6], [4.16, 9.47, 11.12], [8.12, 1.76, 11.12], [7.65, 0.66, 0.25], [5.94, 4.06, 4.82], [14.98, 5.45, 5.0], [7.13, 11.6, 13.27], [12.18, 2.38, 9.63], [4.99, 5.21, 11.12], [9.45, 14.66, 7.6], [11.87, 0.32, 1.81], [10.36, 11.58, 5.28], [13.09, 14.63, 4.72], [2.26, 12.62, 9.1], [3.65, 6.7, 3.36], [0.59, 13.29, 1.49], [7.49, 14.24, 3.91], [5.87, 13.6, 9.75], [3.56, 13.01, 13.09], [10.91, 9.86, 12.59], [12.28, 10.94, 1.82], [9.05, 3.94, 1.44], [2.83, 5.82, 7.71], [6.07, 5.7, 0.49], [9.79, 7.56, 0.56], [3.47, 11.33, 3.5], [7.62, 10.75, 2.08], [11.15, 2.7, 13.66], [13.33, 14.01, 8.69], [10.67, 13.27, 13.5], [3.19, 9.69, 7.05], [14.38, 8.24, 13.52], [1.63, 0.97, 10.83], [9.29, 2.3, 3.66], [11.06, 5.84, 11.91], [0.73, 8.61, 9.98], [13.08, 4.92, 1.33], [4.76, 2.29, 8.38], [14.57, 10.75, 5.27], [7.72, 7.71, 12.27], [3.63, 14.58, 5.37], [0.68, 2.12, 7.01], [6.38, 7.76, 8.14], [12.3, 2.84, 6.25], [6.59, 10.98, 6.21]]}}, "density": {"method": "The volume that VASP's r²SCAN+rVV10 gave after the learned potential's quench.", "known_error": "It was about 4% under the measured density in 32 chalcogenide glasses and films.", "g_per_cm3": 4.67}, "thermal_conductivity": {"method": "Calculated by the harmonic theory of Allen and Feldman, in r²SCAN+rVV10 without spin, by our plane-wave PAW DFT code. That relaxed the cell's atoms again at its volume, to 0.003 eV/Å, and found its force constants by perturbation theory, at 300 eV and Γ. They were interpolated to 4×4×4 wavevectors. The long-ranged forces of the Born charges are left out in this cell, where the filled and empty levels at that k-point, which may be a defect's, lie within 0.5 eV, and the levels there are smeared by 0.05 eV. A mode's diffusivity sums its couplings to the others by the heat flux, and we gave that sum's delta function a Gaussian's standard deviation of 0.34 meV, which is four spacings of the lower half of the modes. The modes have Bose–Einstein statistics, and the structure is frozen at every temperature. Anharmonicity, the long free paths of sound waves, any electrons' heat and a film's interfaces are left out.", "known_error": "It usually reads low, and it failed its check on changes. For about 35 chalcogenide glasses and films at room temperature, it gave a median of about 0.75 of the measured value, and 0.6 to 1.15 for eight in ten. Most bulk selenides read about 0.7, as did Ge₂Sb₂Te₅, the best-measured film, while one laboratory's films and two Te-rich glasses mostly read high. It followed the changes among bulk Ge–Ga–Se glasses, but among like tellurides it did worse than assuming none. Other temperatures are unchecked, and many such glasses soften or crystallise below 600 K.", "at_300_k_w_per_m_k": 0.123, "along_x_y_and_z_at_300_k_w_per_m_k": [0.107, 0.152, 0.11], "by_temperature_w_per_m_k": {"100 K": 0.116, "150 K": 0.12, "200 K": 0.122, "250 K": 0.123, "300 K": 0.123, "400 K": 0.124, "500 K": 0.124, "600 K": 0.124}}, "run_times": ["r²SCAN+rVV10 relaxation, perturbation theory and Allen–Feldman sums in our DFT code (100 atoms): 946 s on 16 vCPUs (AMD EPYC)."]}